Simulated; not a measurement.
{"formula": "LaSc6Zr2", "space_group": "P-6m2", "property": "a calculation that gave no result", "of": {"calculation": "magnetocrystalline anisotropy", "settings": {"functional": "r2SCAN", "self-consistent": false}}, "method": {"name": "magnetocrystalline anisotropy, for the crystal as relaxed in r²SCAN", "program": "dft"}, "notes": ["The remaining notes are on the crystal's structure and ground state.", "r²SCAN can give a metal moments that are too large, or that the real one lacks, and can choose the wrong order."], "caution": "The crystal's structure or ground state is in some doubt; see the notes after the results.", "structure": {"cell": {"a": 3.311, "c": 24.565}, "sites": [["La", "1a", 0, 0, 0], ["Sc", "2g", 0, 0, 0.2317], ["Sc", "2g", 0, 0, 0.4377], ["Sc", "2h", "1/3", "2/3", 0.125], ["Zr", "2h", "1/3", "2/3", 0.336]], "relaxed_in": "r²SCAN", "starting_structure": "a calculated one from the Alexandria database"}, "ground_state": {"method": "r²SCAN", "program": "dft", "energy_above_hull_meV_per_atom": 87, "magnetic_order": "ferromagnetic", "kind_of_order_is_decided_in_this_method": false}, "notes_on_the_results": {"notes": ["The anisotropy is not settled, since the spins' response to spin–orbit coupling could not be solved.", "The remaining notes are on the crystal's structure and ground state.", "The magnetic order is undecided, since the lowest states are too close to rank with confidence."]}, "run_times": {"this_calculation": ["r²SCAN single point with force-theorem magnetic anisotropy, stopped by an error (9 atoms, 242 k-points, spin-polarised): 35 s on 16 vCPUs (AMD EPYC)."]}}